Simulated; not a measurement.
{"formula": "Ag2MgAsSe4", "space_group": "I-4", "property": "Bader charges", "method": {"name": "r²SCAN+rVV10, with Bader's analysis of the density", "program": "our DFT code", "known_error": "In our tests on over 100 crystals, our DFT code's and VASP's mean charges of an element differed by 0.01 e in the median, and by about 0.3 e at most, in perchlorates, where our DFT code's match a calculation with all the electrons."}, "notes": ["A Bader charge is not an oxidation state: in a salt it's usually smaller, and in an alloy it also counts how the atoms share the space.", "Our own script averages the atoms' charges, and gives any maximum of the density on a bond between two like atoms of a non-metal or metalloid to those atoms.", "Electrons between the atoms, as in an electride, count as an atom's unless the density has a maximum there."], "values": {"mean_charges_e": {"Ag": 0.33, "Mg": 1.64, "As": 0.64, "Se": -0.74}, "mean_basin_volumes_Å3": {"Ag": 23.6, "Mg": 7.0, "As": 20.7, "Se": 33.7}}, "structure": {"cell": {"a": 6.063, "c": 11.404}, "sites": [["Ag", "2a", 0, 0, 0], ["Ag", "2c", 0, 0.5, 0.25], ["Mg", "2b", 0, 0, 0.5], ["As", "2d", 0, 0.5, 0.75], ["Se", "8g", 0.2359, 0.2573, 0.6278]], "relaxed_in": "r²SCAN+rVV10", "starting_structure": "a calculated one from the Alexandria database"}, "ground_state": {"method": "r²SCAN+rVV10", "program": "our DFT code", "energy_above_hull_meV_per_atom": 130, "magnetic_order": "none"}, "run_times": {"this_property": ["Our DFT code, r²SCAN+rVV10 single point with Bader charges (8 atoms, 432 k-points): 18 s on 16 vCPUs (AMD EPYC)."]}}